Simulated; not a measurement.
{"formula": "Sr2Cu6P3", "space_group": "P-62m", "property": "plasma frequency and Fermi velocity", "method": {"name": "r²SCAN", "program": "The DFT code and BoltzTraP2 26.3.1", "known_error": "In our tests on 28 metals, its plasma frequencies missed the measured ones by 13% in the median and were mostly too high, most of all in the magnets Fe and FeSn, at 1.7 and 2.6 times the measured."}, "notes": ["BoltzTraP2 interpolated the bands from 240 irreducible k-points. The sums over the Fermi surface are at 300 K, without spin–orbit coupling. The plasma frequency is Drude's, unscreened. All electrons are taken to have one mean free path λ, which isn't calculated. Correlations that make electrons heavier are left out."], "caution": "Some of these results are doubtful; see the notes after them.", "values": {"plasma_frequency_eV": 2.66, "rms_fermi_velocity_1e5_m_per_s": 5.15, "resistivity_times_mean_free_path_1e-16_ohm_m2": 40.9, "lowest_plasma_frequency_eV": 1.02, "highest_plasma_frequency_eV": 4.37, "resistivity_times_mean_free_path_along_best_axis_1e-16_ohm_m2": 15.4, "resistivity_times_mean_free_path_along_worst_axis_1e-16_ohm_m2": 234}, "structure": {"cell": {"a": 7.444, "c": 4.051}, "sites": [["Sr", "2c", "1/3", "2/3", 0], ["Cu", "3f", 0.1954, 0, 0], ["Cu", "3g", 0.7677, 0, 0.5], ["P", "3g", 0.3482, 0, 0.5]], "relaxed_in": "r²SCAN", "starting_structure": "a calculated one from the Alexandria database"}, "ground_state": {"method": "r²SCAN", "program": "dft", "energy_above_hull_meV_per_atom": 52, "magnetic_order": "none"}, "notes_on_the_results": {"notes": ["The plasma frequency is 1.02 eV in the ab plane and 4.37 along c, with a root mean square of 2.66. On their own k-mesh, these sums have 0.18 states per eV and atom at the Fermi level.", "The resistivity times λ is 234 × 10⁻¹⁶ Ω m² in the ab plane and 15.4 along c, with a harmonic mean of 40.9.", "Its free electrons move almost only along one direction. Such a metal often opens a gap by a Peierls distortion, which needs a larger cell or less symmetry than the relaxation allows."]}, "run_times": {"this_property": ["r²SCAN single point with band energies (11 atoms, 270 k-points, bands at 56 k-points): 31 s on 4 vCPUs (AMD EPYC).", "r²SCAN single point with band energies, 4 runs (11 atoms, 270 k-points): from 17 s (bands at 108 k-points) to 35 s (bands at 320 k-points) on 16 vCPUs (AMD EPYC), summing to 1.8 min.", "BoltzTraP2, band interpolation and Boltzmann transport, 3 runs (11 atoms, 5 bands): from 3 s (108 irreducible k-points) to 4 s (240 irreducible k-points) on 4 vCPUs (AMD EPYC), summing to 11 s.", "Together these used 32 vCPU-minutes."]}}